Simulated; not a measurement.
{"material": "amorphous Al₄₆Ba₂₀Mg₁₉Si₁₅ oxynitride with 16% N", "nominal_atomic_percent": {"Al": 20.2, "Ba": 8.78, "Mg": 8.34, "N": 8.98, "O": 47.12, "Si": 6.59}, "how_its_cells_were_made": "The learned potential PET-MAD-S 1.6 cooled 6 melts of about 101 atoms (starting temperature 3300 to 4200 K) at 72 to 91 K/ps, with its pressure corrected to DFT's, to 45% of their starting temperature, and then to 300 K in a few ps. VASP, in r²SCAN+rVV10 without spin, then relaxed each glass's atoms and volume at 0 K. Springs kept the hot anions from pairing. So fast a quench leaves more disorder than a real glass has, and the composition may really crystallise or unmix.", "cell": "Number 6 of 6. One cell's values scatter about the glass's.", "atoms_in_the_cell": {"Al": 21, "Ba": 9, "Mg": 8, "N": 9, "O": 49, "Si": 7}, "structure": {"method": "A learned potential's quench, last relaxed in r²SCAN+rVV10 by our DFT code.", "cubic_cell_side_angstrom": 11.149, "positions_angstrom": {"Al": [[9.23, 10.55, 1.65], [9.0, 1.88, 10.97], [3.98, 3.74, 11.08], [10.2, 4.44, 9.12], [0.2, 9.45, 7.07], [4.03, 4.02, 2.92], [2.5, 11.01, 4.16], [9.52, 6.9, 9.51], [10.98, 9.75, 4.11], [8.51, 0.43, 8.32], [3.46, 8.65, 2.44], [8.1, 11.12, 4.68], [10.58, 1.03, 3.14], [2.88, 8.49, 8.11], [7.9, 5.73, 6.89], [8.08, 5.87, 3.67], [6.19, 10.49, 2.2], [8.48, 9.16, 7.44], [5.74, 7.25, 6.68], [10.27, 7.15, 5.45], [1.66, 5.84, 9.47]], "Ba": [[6.91, 8.65, 10.44], [10.36, 6.97, 1.43], [0.87, 2.93, 0.66], [6.97, 4.65, 10.32], [5.47, 0.87, 9.71], [0.45, 1.36, 6.9], [7.26, 2.75, 2.51], [2.5, 6.68, 5.02], [3.73, 3.22, 7.4]], "Mg": [[9.93, 4.03, 4.74], [1.26, 10.27, 1.22], [10.46, 10.11, 9.97], [7.56, 8.26, 4.73], [3.72, 6.22, 0.91], [5.14, 1.27, 4.67], [4.38, 9.27, 5.36], [5.66, 7.19, 3.07]], "N": [[6.07, 2.81, 5.67], [9.46, 10.69, 3.52], [11.0, 3.66, 7.74], [11.05, 5.93, 9.88], [4.81, 4.56, 1.34], [3.31, 9.78, 9.52], [6.03, 5.44, 6.66], [11.05, 2.59, 3.86], [2.38, 8.61, 0.96]], "O": [[4.26, 4.54, 4.65], [2.58, 4.85, 10.69], [3.39, 2.17, 0.58], [9.3, 4.87, 3.06], [9.78, 3.36, 10.45], [5.2, 9.09, 2.43], [5.68, 7.82, 4.98], [11.13, 5.66, 5.76], [9.72, 10.69, 7.41], [10.87, 7.98, 4.02], [3.08, 0.17, 2.4], [7.82, 9.8, 5.76], [8.43, 4.05, 6.13], [1.31, 0.27, 10.8], [10.01, 8.31, 6.67], [7.61, 10.22, 1.24], [2.23, 3.81, 3.02], [0.81, 10.31, 8.58], [9.74, 1.23, 1.44], [3.98, 11.08, 5.28], [9.31, 0.58, 9.88], [0.78, 10.92, 3.07], [1.99, 5.39, 7.7], [7.77, 1.96, 7.78], [7.64, 7.38, 2.95], [1.58, 8.32, 7.0], [2.26, 1.6, 4.67], [4.58, 2.27, 2.99], [7.36, 2.29, 0.06], [1.63, 3.83, 5.66], [2.48, 7.41, 9.51], [2.8, 9.17, 4.0], [0.62, 10.33, 5.55], [2.65, 1.14, 8.6], [10.45, 9.64, 0.8], [5.34, 0.51, 1.18], [7.36, 7.61, 7.37], [8.6, 6.52, 5.29], [9.38, 8.61, 9.12], [8.47, 1.6, 5.26], [3.75, 6.89, 2.75], [8.46, 6.74, 10.91], [6.6, 5.0, 3.94], [7.31, 10.32, 8.44], [4.59, 7.6, 10.92], [4.84, 3.38, 9.62], [8.82, 5.54, 8.43], [4.29, 8.13, 7.12], [6.62, 0.23, 3.69]], "Si": [[2.09, 11.02, 9.42], [0.77, 4.66, 6.85], [4.04, 1.28, 1.77], [1.5, 2.94, 4.22], [3.21, 8.46, 10.66], [5.77, 4.47, 5.28], [7.66, 2.6, 6.27]]}}, "density": {"method": "The volume that VASP's r²SCAN+rVV10 gave after the learned potential's quench.", "known_error": "It was 4% from the measured density (root mean square) in 45 oxide glasses and dense films.", "g_per_cm3": 3.72}, "thermal_conductivity": {"method": "Calculated by the harmonic theory of Allen and Feldman, in r²SCAN+rVV10 without spin, by our plane-wave PAW DFT code. That relaxed the cell's atoms again at its volume, to 0.003 eV/Å, and found its force constants by perturbation theory, at 500 eV and Γ. They were interpolated to 4×4×4 wavevectors, with the long-ranged forces of the Born charges. A mode's diffusivity sums its couplings to the others by the heat flux, and we gave that sum's delta function a Gaussian's standard deviation of 1.3 meV, which is four spacings of the lower half of the modes. The modes have Bose–Einstein statistics, and the structure is frozen at every temperature. Anharmonicity, the long free paths of sound waves, any electrons' heat and a film's interfaces are left out.", "known_error": "It usually reads low, and it failed its check on films. For about 55 bulk oxide glasses at room temperature, it gave a median 0.8 of the measured value, and 0.65 to 1.1 for eight in ten. About a quarter of those were measured as diffusivities, which we multiplied by our own heat capacities. For 19 oxide and nitride films the median was 0.8 too, but that range was 0.5 to 1.6, and it predicted the changes between one laboratory's films no better than assuming none. In–Zn and In–Ga–Zn oxides read 0.45 to 0.75, and no oxide of Hf or Zr could be checked. Other temperatures are nearly unchecked, and the cold values can be much lower still, as Si₃N₄'s was at 100 K.", "at_300_k_w_per_m_k": 0.876, "along_x_y_and_z_at_300_k_w_per_m_k": [0.845, 0.991, 0.792], "by_temperature_w_per_m_k": {"100 K": 0.39, "150 K": 0.578, "200 K": 0.713, "250 K": 0.808, "300 K": 0.876, "400 K": 0.962, "500 K": 1.01, "600 K": 1.04}}, "dielectric_response": {"method": "Perturbation theory in r²SCAN+rVV10 by our DFT code, on a shifted 2×2×2 mesh, with the ions' part from the harmonic modes at Γ. One soft mode can dominate that part in a cell.", "known_error": "These weren't themselves checked against measurements. In 356 oxide cells both constants were a median 2% above those of a method in VASP, whose static constant erred by about 25% against measured oxides. That one was 1.6 to 1.8 times too high for five of nine films with much La or Zr, and only 0.4 to 0.6 of the four highest measured constants, those of Nb₂O₅, SrTa₂O₆, LaLuO₃ and a bismuth borate.", "electronic_dielectric_constant": 3.07, "static_dielectric_constant": 10.3, "mean_born_charges_e": {"Al": 2.6, "Ba": 2.66, "Mg": 1.96, "N": -2.15, "O": -1.95, "Si": 2.92}}, "run_times": ["r²SCAN+rVV10 relaxation, perturbation theory with a field and Allen–Feldman sums in our DFT code (103 atoms): 505 s on 16 vCPUs (AMD EPYC)."]}